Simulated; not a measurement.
{"formula": "IrH2F6", "space_group": "P2_1/c", "property": "relaxed structure and formation energy", "method": {"name": "r²SCAN+rVV10", "program": "Our DFT code, and our DFT code for spin–orbit coupling, in r²SCAN's locally collinear form", "known_error": "On molecular and organic crystals with hydrogen in our tests, none with a Hubbard U, it put 14 formation energies 0.1 eV per atom below their measured enthalpies, and made volumes 5% too small, on average. Its competing phases and elements may have used any of our builds. Put on one zero, their energies agreed within 0.13 meV per atom in nine of ten, but about one magnetic run in fifty ended in another state."}, "notes": ["A learned potential took the relaxation's first steps, and DFT finished it. No distortion of lower symmetry was looked for, except any that an order of spins or orbitals brings, so the crystal may be unstable against one.", "The values with spin–orbit coupling rest on a further run, with no atom moved and the spins started along c. All the others leave it out. In our tests on six compounds, our DFT code and VASP differed by 0.01 eV per atom on average in the coupling's effect on the formation energy.", "The hull is built from a list of measured and predicted phases of these elements, in the same method. Most of those were relaxed by a learned potential and then loosely by DFT, which in a few left the potential's cell as it was.", "In our tests the cohesive energies of 22 transition metals missed by 0.4 eV per atom on average, and a compound carries its elements' errors in proportion.", "The formation energy leaves out zero-point energy, which matters with so much hydrogen.", "A label such as F1 counts that element's sites, in the structure's order.", "The formation energy is relative to fcc Ir, H₂ molecules and F₂ molecules.", "Our list of phases has no other structure of this formula, so none was compared.", "Without a U, the gap in r²SCAN+rVV10 of a compound with moments on an open d shell can be several times too narrow.", "The magnetic orders were compared without spin–orbit coupling, which is strong on Ir, and can change which is lowest.", "r²SCAN+rVV10 can choose the wrong magnetic order, or give one to a crystal that really has none."], "caution": "Some of these results are doubtful; see the notes after them.", "values": {"formation_energy_eV_per_atom": -1.601, "energy_above_hull_meV_per_atom": 30, "cohesive_energy_eV_per_atom": 3.55, "band_gap_eV": 0.68, "gap_is_direct": false, "least_direct_gap_eV": 0.69, "density_g_per_cm3": 5.33, "volume_Å3_per_atom": 10.68, "magnetic_order": "antiferromagnetic", "kind_of_order_is_decided_in_this_method": false, "net_moment_μB_per_formula_unit": 0.0, "formation_energy_with_spin_orbit_eV_per_atom": -1.624, "band_gap_with_spin_orbit_eV": 0.76, "dimensions_of_bonding": 1, "is_polar": false, "nearest_neighbours_Å": {"H–F": 1.06, "Ir–F": 1.89}, "neighbours": {"Ir": "6 F (2 at 1.89, 2 at 1.95 and 2 at 2.01 Å) [IrF₆ octahedron]", "H": "2 F at 1.06 and 1.25 Å (175° apart)", "F1": "1 Ir at 1.89 Å", "F2": "1 H at 1.25 Å and 1 Ir at 1.95 Å", "F3": "1 H at 1.06 Å and 1 Ir at 2.01 Å"}, "lowest_mixture_of_other_formulas": [{"formula": "IrF4", "space_group": "Fdd2", "share_of_atoms": 0.556, "formation_energy_eV_per_atom": -1.592, "structure_is_from": "the Materials Project"}, {"formula": "HF", "space_group": "Cmc2_1", "share_of_atoms": 0.444, "formation_energy_eV_per_atom": -1.678, "structure_is_from": "our own calculations"}], "energy_above_that_mixture_meV_per_atom": 30}, "structure": {"cell": {"a": 4.502, "b": 4.922, "c": 9.52, "beta": 114.36}, "sites": [["Ir", "2a", 0, 0, 0], ["H", "4e", 0.4406, 0.247, 0.9087], ["F", "4e", 0.0463, 0.6798, 0.3346], ["F", "4e", 0.2713, 0.2045, 0.4817], ["F", "4e", 0.4016, 0.6947, 0.6448]], "relaxed_in": "r²SCAN+rVV10", "before_relaxation": {"source": "a calculated one from the Alexandria database", "space_group": "P2_1/c", "cell": {"a": 4.646, "b": 5.416, "c": 10.06, "beta": 113.1}, "sites": [["Ir", "2a", 0, 0, 0], ["H", "4e", 0.4391, 0.2293, 0.9221], ["F", "4e", 0.0241, 0.6624, 0.3356], ["F", "4e", 0.2675, 0.2255, 0.4776], ["F", "4e", 0.3822, 0.688, 0.6272]]}}, "notes_on_the_results": {"notes": ["The lowest orders that were compared lie within 1 meV per magnetic atom of each other, so in this method the crystal would order only below about 10 K, if at all, unless other pairs of spins couple more strongly.", "The strongest bonds, judged by their lengths, form chains, and the shortest contact between those is H–F at 2.47 Å. Between atoms other than H it is F–F at 2.75 Å.", "The magnetic order is undecided, since the lowest states are too close to rank with confidence.", "The gap depends on the order: in r²SCAN+rVV10 and on the same k-points, another state, with a net moment of 1.0 μB per formula unit, has a gap that is 0.15 eV narrower.", "The band gap is indirect, from the zone-boundary point k = (0, 0.5, 0.5) to the zone-boundary point k = (0.5, 0, −0.5). The least direct gap lies at the zone-boundary point k = (0.5, 0, 0). Here k is in the reciprocal axes of the conventional cell.", "Spin–orbit coupling takes its largest spin moment from 0.47 to 0.24 μB.", "The two runs' gaps are 0.78 eV with the coupling and 0.70 eV without it, and the gap that is given adds that change to the ground state's own. With the coupling, single spins ended up to 68° from their starting order and axis, so its changes include that.", "With spin–orbit coupling, Ir's spin density can point many ways within each atom, and r²SCAN has no unique form for that. The run with it takes the locally collinear form, which follows the spin's direction at each point. The gap and Ir's spin can depend strongly on that choice, and on the code. The projected form, which is our DFT code's default and takes only the spin along one axis, tends to give narrower gaps, and the multicollinear form wider ones. None is known to be the most accurate. We haven't tested this form's energies or densities of states against another code."]}, "run_times": {"relaxation_and_ground_state": ["The learned potential PET-MAD, first guess at the structure, which DFT may not use (18 atoms): 12 s on 4 vCPUs (Intel Xeon).", "Our DFT code, r²SCAN+rVV10 single point, 19 runs (spin-polarised): from 3 s (18 atoms, 96 k-points, light settings) to 61 s (36 atoms, 63 k-points, light settings) on 16 vCPUs, summing to 5.6 min.", "Our DFT code, r²SCAN+rVV10 single point (18 atoms, 96 k-points, light settings): 15 s on 4 vCPUs (Intel Xeon).", "Our DFT code, r²SCAN+rVV10 relaxation, 5 runs (18 atoms, spin-polarised): from 20 s (96 k-points, 2 steps) to 1.8 min (100 k-points, 11 steps) on 16 vCPUs (Intel Xeon), summing to 4.1 min.", "Our DFT code, r²SCAN+rVV10 single point with band energies, 2 runs (18 atoms, 192 k-points, spin-polarised): 27 s (bands at 89 k-points) and 42 s (bands at 325 k-points) on 16 vCPUs (Intel Xeon).", "Our DFT code, r²SCAN+rVV10 single point with band energies (18 atoms, 75 k-points, bands at 18 k-points, spin-polarised): 2.0 min on 4 vCPUs (Intel Xeon).", "Our DFT code, r²SCAN+rVV10+SOC single point with band energies (18 atoms, 75 k-points, bands at 18 k-points, with a search for the band edges over many further k-points): 5.9 min on 4 vCPUs (Intel Xeon).", "Together these used 3.5 vCPU-hours."]}}